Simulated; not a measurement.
{"film": "amorphous In–Zn oxide (In:Zn = 1:5)", "defect": "an oxygen vacancy", "series": "Oxygen vacancies in amorphous In–Zn oxide (In:Zn = 1:5), from site to site", "method": "Plane-wave PAW DFT in our DFT code, at the one k-point (¼, ¼, ¼) and at the film's own fixed lattice. r²SCAN found the structures, with the middle of a smooth cutoff at 330 eV in the searches and then at 540 eV. HSE06, DD-PBE0 and HISS are single points at those structures, at 510 eV. DD-PBE0 has 1/ε∞ = 0.253 of exact exchange, by the film's calculated ε∞, and HISS is a double range-separated hybrid. An even number of electrons was relaxed without spin, and then tested for a lower magnetic state in r²SCAN, but in the hybrids only at saddles with a narrow gap. \"HSE06, relaxed\" is no single point, but has each structure converged again in HSE06. At each charge DFT relaxed starting structures about the site, and for a full shell that stayed there a learned potential proposed more. The lowest form at the site was taken, which needn't be the lowest in the cell. Where hops were searched, it then settled, step by step, into any lower minimum that it reaches with its electrons kept, either over less than 0.2 eV or, if that minimum is no hop away, by a way no higher than its lowest hop. Values are for the settled form unless they say otherwise. A vacancy lies at that O site of the perfect film which is left over when all O are matched to those by the least movement, so it can move while trapped electrons stay on some of the same metals. An ionised one often settles at another site, and its main level then includes that move. Annealing, which wasn't done, would let an ionised one find lower sites and the glass close up further about it, and so raise its levels. A formation energy has the Fermi level at the conduction edge, counts O from ½O₂ and H from ½H₂ at rest, and has Kumagai and Oba's correction for a charge's images. A level (q/q′) is the Fermi level at which those charges tie. Levels are counted from the same method's conduction edge in the perfect cell, with its atoms at rest, so a negative one is in the gap and a positive one in the band. That edge is at Γ, from a 2×2×2 mesh. Electrons that spread over more than a quarter of the atoms are the band's, and give no value. Atoms' shares and charges, lengths and harmonic wavenumbers are r²SCAN's. A free energy adds the ideal gas and three modes for each atom that comes or goes, and no other change in the film's vibrations or edges. To see whether the glass itself had relaxed, each full shell's form was undone, with any missing O put back in the best of up to 25 holes. A form one hop away wasn't, and may include such a gain. It's the end of one of the lowest few hops, and others may end lower. In, Ga and Zn count as bonded to O within 2.65, 2.35 and 2.5 Å, and to H within 2.45, 2.2 and 2.25. A bond to O is broken or made if it passes that by 0.15 Å on both sides. Coordinates are in Å from the O, the vacant site, the H or the middle of two H.", "film's_making": "The film is modelled by 6 cubic, periodic and stoichiometric cells of 150 atoms, with no surface and no hydrogen of their own. A learned potential cooled each from a melt, at 30 K/ps from 1,900 to 700 K, at no pressure. Most compositions were cooled more slowly, but those like this one then tend to crystallise. 2 more of this film's cells were dropped for beginning to crystallise. r²SCAN relaxed the cells to zero pressure, though a cube keeps a shear stress of about 1 GPa, and aged them: it put a vacancy (neutral, and +2) or a proton at each O, or a hydride beside each metal atom, relaxed, undid that and relaxed again, and kept any form that was over 0.04 eV lower with no O–O or metal–metal bond. A wider search can still find lower ones. A sputtered or ALD film isn't made so, and its structure may differ.", "known_errors": "At 34 sites r²SCAN's search was repeated with twice the effort and another seed. Of their 60 forms, 49 kept their energy within 0.05 eV. Seven came out lower, by up to 0.4 eV (about 30% of r²SCAN's gap), and four higher, by up to 0.75. Forms in five compositions were relaxed again in cells eight times as large, in r²SCAN at the lower cutoff and with no new search. Some bare vacancies then gave their electrons to the band, and fell by 0.4 to 1.5 eV (30% of r²SCAN's gap or more), so the small cell can hold forms that a film wouldn't. They were all three neutral ones whose filled level lay within 0.3 eV of the conduction edge, three of 13 from there to 0.7, and seven of nine at +1 within 0.6, but none of 13 deeper forms. With electrons kept at the defect, 39 levels moved by 0.05 eV (root mean square; 4% of that gap), and 81 formation energies by 0.06, but 20 others, in which more than five atoms move over 0.5 Å, by 0.18 (15%). At the same structures, 16 r²SCAN levels differed in VASP by 0.04 eV, and 40 formation energies by 0.07 (root mean squares; 3 and 5% of the gap). From each method's conduction edge, 29 levels lay on average 0.57 eV higher in r²SCAN than in the RPA with G₀W₀'s edge, and 0.40 higher in HSE06 (19 and 14% of G₀W₀'s gap). DD-PBE0's and HISS's differed from the RPA's by 2 and 5% of it (root mean squares), though their gaps are 17% wider. Where the ionised vacancy barely stays at its site, how far it settles depends on the search. ", "lab_check": "We found no measured thermodynamic level or formation energy of this defect in an amorphous film, so those and their trends with composition are unchecked. In crystalline ZnO, each method makes the vacancy deep, with no stable +1 charge, as is observed. Its filled level's depth there was 32% (1.0 eV) less than its absorption peak's energy in HSE06, which misses our bar of 0.8 eV, and 9 to 11% less in DD-PBE0 and HISS. With no bar set, 53 neutral vacancies' filled levels in amorphous InGaZnO₄ were compared with the mean optical depths of states in two sorts of transistor, which were put down to vacancies only by comparison with DFT. On average HSE06's were 17 and 31% too shallow, DD-PBE0's 36 and 13% too deep, and HISS's within 15%. HSE06's gap of amorphous InGaZnO₄ is 21% under measured ones, and DD-PBE0's and HISS's are 8 to 9% over.", "cell": {"atoms": "In12 Zn60 O78", "side_Å": 12.29, "film's_density_g/cm³": 5.92}, "site": "cell 4, site 115 (Zn4), an O that was chosen at random, apart from its cell's others", "that_O_in_the_perfect_film": {"its_metals_(and_how_many_O_each_has)": "Zn at 1.95 Å (4 O), Zn at 1.96 Å (4 O), Zn at 1.96 Å (4 O), Zn at 2.01 Å (4 O)", "Bader_charge_e": -1.27, "electron's_potential_energy_over_the_mean_at_O_eV": -0.16, "atoms_within_3.5_Å_xyz": "O 0.00 0.00 0.00; Zn 0.51 -0.74 -1.73; Zn -1.46 -1.03 0.81; Zn -0.58 1.85 -0.33; Zn 1.68 0.27 1.07; O -1.55 0.02 2.48; O 0.88 -2.65 -1.15; O -0.17 2.14 -2.19; O 1.69 -1.32 2.20; O 2.81 1.38 -0.03; O -2.59 -1.70 -0.72; O 2.23 0.02 -2.29; Zn 1.73 1.89 -1.97; O -2.32 2.37 0.35; O -0.84 -1.29 -3.08; O 0.33 3.36 0.71; O 1.45 1.27 2.87"}, "cell's_gap_eV": {"r²SCAN": 0.86, "HSE06": 1.97, "DD-PBE0": 2.69, "HISS": 2.86, "HSE06, relaxed": 2.02}, "calculated_static_permittivity_in_the_correction": 12.1, "charges": [{"charge": "+2", "starting_structures": "28, of which 16 went to another place or bonding", "has_settled_at_another_O_site": {"its_metals_(and_how_many_O_each_has)": "Zn at 1.88 Å (4 O), Zn at 2.01 Å (4 O), Zn at 2.06 Å (4 O), Zn at 2.09 Å (4 O)", "Bader_charge_e": -1.28, "electron's_potential_energy_over_the_mean_at_O_eV": 0.6}, "from_the_chosen_site_Å": 4.0, "film's_change": {"furthest_move": "O by 2.92 Å", "move_over_0.5_Å": "2 O and 2 Zn", "bonds_broken": "1 In–O and 4 Zn–O", "bonds_made": "1 In–O and 3 Zn–O"}, "atoms_within_3.5_Å_xyz": "O 1.00 1.11 0.71; Zn 1.13 -0.86 1.28; Zn 1.27 1.42 -1.15; Zn -1.61 1.20 -1.46; Zn -0.61 1.85 1.58; O 0.02 0.69 -2.43; O -1.52 2.45 -0.09; O -0.16 -2.18 1.96; O 2.39 -1.77 -0.03; O -0.89 -2.46 -1.47; O -1.78 0.67 2.56; Zn -0.57 -3.26 0.27; Zn 2.51 -1.46 -1.86", "formation_energy_eV": {"r²SCAN": 1.54, "HSE06": 1.73, "DD-PBE0": 2.37, "HISS": 2.62, "HSE06, relaxed": 1.77}, "of_which_the_images'_correction_in_r²SCAN_eV": 0.52, "formation_energy_at_the_chosen_site,_before_it_settles_eV": {"r²SCAN": 2.69, "HSE06": 2.95, "DD-PBE0": 3.59, "HISS": 3.9, "HSE06, relaxed": 2.99}}, {"charge": "+1", "starting_structures": "4, of which 2 gave electrons to the conduction band", "trapped_electrons": {"of_the_highest_filled_level": "Zn with 3 O has 15% (and gains 0.29 e), Zn with 3 O has 14% (and gains 0.24 e), Zn with 3 O has 7% (and gains 0.15 e)", "closest_of_those_metals": "Zn–Zn at 3.00 Å, against 3.14 in the perfect film"}, "film's_change": {"furthest_move": "O by 1.22 Å", "move_over_0.5_Å": "2 O and 1 Zn", "bonds_broken": "2 Zn–O", "bonds_made": "1 Zn–O"}, "trapped_electrons'_Kohn–Sham_level_eV": {"r²SCAN": -0.35, "HSE06": -0.93, "DD-PBE0": -1.61, "HISS": -1.46, "HSE06, relaxed": -0.88}, "formation_energy_eV": {"r²SCAN": 3.89, "HSE06": 3.99, "DD-PBE0": 4.33, "HISS": 4.76, "HSE06, relaxed": 4.01}, "of_which_the_images'_correction_in_r²SCAN_eV": 0.14}, {"charge": "0", "starting_structures": "35, of which 9 gave electrons to the conduction band", "trapped_electrons": {"of_the_highest_filled_level": "Zn with 3 O has 13% (and gains 0.46 e), Zn with 3 O has 12% (and gains 0.42 e), Zn with 3 O has 9% (and gains 0.25 e)", "closest_of_those_metals": "Zn–Zn at 2.61 Å, against 3.14 in the perfect film"}, "film's_change": {"furthest_move": "O by 1.19 Å", "move_over_0.5_Å": "2 O and 1 Zn", "bonds_broken": "2 Zn–O", "bonds_made": "1 Zn–O"}, "atoms_within_3.5_Å_xyz": "Zn 0.48 -0.57 -1.41; Zn -0.46 1.63 -0.36; Zn 1.42 0.36 0.97; Zn -1.33 -1.20 0.98; O 0.61 -1.31 1.68; O 0.90 -2.51 -1.10; O -1.71 0.09 2.43; O -2.45 -1.68 -0.62; O 2.24 0.16 -2.23; O -2.19 2.29 0.28; O -0.44 2.22 -2.28; O -0.76 -1.16 -2.99; O 3.15 1.00 0.56; O 0.40 3.27 0.69; O 1.34 1.16 2.90; Zn 1.37 1.86 -2.51", "trapped_electrons'_Kohn–Sham_level_eV": {"r²SCAN": -0.33, "HSE06": -0.96, "DD-PBE0": -1.63, "HISS": -1.45, "HSE06, relaxed": -0.96}, "formation_energy_eV": {"r²SCAN": 3.77, "HSE06": 3.64, "DD-PBE0": 3.66, "HISS": 4.12, "HSE06, relaxed": 3.63}}], "level_(+2/0)_from_the_conduction_edge_eV": {"r²SCAN": 1.12, "HSE06": 0.96, "DD-PBE0": 0.65, "HISS": 0.75, "HSE06, relaxed": 0.93}, "stable_charge_at_the_conduction_edge,_before_any_hop": {"r²SCAN": "+2", "HSE06": "+2", "DD-PBE0": "+2", "HISS": "+2", "HSE06, relaxed": "+2"}, "those_methods_agree_on_it": true, "levels_with_every_charge_at_the_chosen_site_eV": {"(+2/0)": {"r²SCAN": 0.54, "HSE06": 0.35, "DD-PBE0": 0.04, "HISS": 0.11, "HSE06, relaxed": 0.32}, "(+2/+1)": {"r²SCAN": 1.2, "HSE06": 1.04, "DD-PBE0": 0.74, "HISS": 0.86, "HSE06, relaxed": 1.01}, "(+1/0)": {"r²SCAN": -0.11, "HSE06": -0.35, "DD-PBE0": -0.67, "HISS": -0.64, "HSE06, relaxed": -0.38}}, "correlation_energy_U_there,_the_second_electron's_level_less_the_first's_eV": {"r²SCAN": -1.32, "HSE06": -1.39, "DD-PBE0": -1.41, "HISS": -1.5, "HSE06, relaxed": -1.39}, "repeats": [{"method": "r²SCAN in VASP 6.6.1, with its usual PAW potentials (In_d, Ga_d, Zn, O and H), at 600 eV and at the same k-point and structures. Where a filled level lies within 0.5 eV of the conduction edge, the lower of a singlet and a triplet is taken. A charged cell's PBEsol start warns of BRMIX, as it begins from neutral atoms. The gases, the alignment, the gap and the edge are VASP's own, the last two from a run at Γ alone.", "cell's_gap_eV": 0.83, "formation_energy_by_charge_eV": {"+2": 1.62, "0": 3.8}, "level_(+2/0)_from_the_conduction_edge_eV": 1.09}], "notes": ["At charge +1, in r²SCAN, the highest filled level lies over the conduction edge or within 0.6 eV of it, so in a larger cell the band may take its electrons."], "note_on_the_runs": "A run of rough relaxations has up to four, with the time of all and the steps of the longest.", "run_times": ["rough r²SCAN relaxations of a search, in our DFT code, 43 runs (149 to 150 atoms): 67 to 2,311 s each on 4 vCPUs (AMD EPYC, Intel Xeon).", "relaxations with a learned potential, and not DFT, 2 runs (149 atoms): 5 to 6 s each on one shared H100.", "r²SCAN relaxation and single point, in our DFT code, 6 runs (149 to 150 atoms): 188 to 659 s each on 8 vCPUs (AMD EPYC, Intel Xeon).", "single points in HSE06, DD-PBE0, HISS, with the search for lower states, in our DFT code, 4 runs (149 atoms): 37 to 117 s each on one H100.", "HSE06 relaxation and single point, in our DFT code, 4 runs (149 atoms): 22 to 68 s each on one H100.", "the molecule O₂ in each method, in our DFT code (2 atoms): 44 s on one H200.", "r²SCAN force constants by finite differences, in our DFT code (150 atoms): 297 s on 8 vCPUs (Intel Xeon).", "rough r²SCAN relaxations of a search, in our DFT code (150 atoms): 9 s on one H200.", "r²SCAN relaxation and single point, in our DFT code (150 atoms): 10 s on one H200.", "single points in HSE06, DD-PBE0, HISS, with the search for lower states, in our DFT code (150 atoms): 34 s on one H200.", "HSE06 relaxation and single point, in our DFT code (150 atoms): 20 s on one H200.", "single points in r²SCAN, HSE06, DD-PBE0, HISS, with the search for lower states, in our DFT code (150 atoms): 89 s on one H200.", "single points in HSE06, with the search for lower states, in our DFT code (150 atoms): 38 s on one H200."]}